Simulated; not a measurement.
{"formula": "K3Ir2O6", "space_group": "R-3", "property": "magnetic ordering temperature, exchange couplings and magnons", "method": {"name": "r²SCAN linear response, with a classical Monte Carlo", "program": "The DFT code and UppASD 6.0.2"}, "notes": ["The spins are turned slightly, with all the electrons free to relax, and the energy is mapped on E = −Σ J e·e over pairs of unit vectors, so a positive J favours parallel spins.", "The Curie–Weiss temperature is much rougher than an ordering temperature, and can have the wrong sign where couplings compete.", "A coupling's neighbours are the number of such pairs that an atom of its first site has, on average.", "With the same couplings, quantum spins S would have mean-field and Curie–Weiss temperatures (S + 1)/S times as large as these classical ones.", "An element's sites are numbered as they come in the structure.", "The values leave out spin–orbit coupling.", "The remaining notes are on the crystal's structure and ground state.", "With spin–orbit coupling a gap in r²SCAN is usually too narrow, so it needn't be nearer the real one than the gap without.", "The magnetic orders were compared without spin–orbit coupling, which is strong on Ir, and can change which is lowest.", "r²SCAN can choose the wrong magnetic order, or give one to a crystal that really has none."], "caution": "Some of these results are doubtful; see the notes after them.", "structure": {"cell": {"a": 10.828, "c": 10.572}, "sites": [["K", "18f", 0.0269, 0.3957, 0.3474], ["Ir", "3a", 0, 0, 0], ["Ir", "3b", 0, 0, 0.5], ["Ir", "6c", 0, 0, 0.2424], ["O", "18f", 0.0199, 0.1444, 0.3714], ["O", "18f", 0.0277, 0.1537, 0.8803]], "relaxed_in": "r²SCAN", "starting_structure": "a measured one from the Crystallography Open Database"}, "values": {"curie_temperature_K": 39, "mean_field_temperature_K": 220, "curie_weiss_temperature_K": -259, "model_keeps_the_order": true, "magnon_bandwidth_meV": 93, "mean_spins_with_what_they_induce_μB": {"Ir1": 1.36, "Ir2": 1.37}, "chief_couplings": [{"pair": "Ir1–Ir2", "distance_Å": 5.29, "neighbours": 2, "spins": "opposed", "J_meV": -30.4}, {"pair": "Ir1–Ir2", "distance_Å": 6.49, "neighbours": 6, "spins": "opposed", "J_meV": -0.14}, {"pair": "Ir2–Ir2", "distance_Å": 10.57, "neighbours": 2, "spins": "parallel", "J_meV": -11.3}]}, "ground_state": {"method": "r²SCAN", "program": "dft", "energy_above_hull_meV_per_atom": 0, "magnetic_order": "ferrimagnetic"}, "notes_on_the_results": {"notes": ["In this calculation it is an insulator, with a gap of 0.15 eV. That is judged on a k-mesh, between whose points so narrow a gap may close. The moment on O2 (0.11 μB) counts as induced, and not as a spin. Induced moments are by Hirshfeld's partitioning.", "All of one atom's couplings add up to: Ir1 +62.6, Ir2 +50.5 meV. In such a sum each counts as positive where it favours this order. The model fades them out between 7 and 14 Å, and each sum is of the faded ones, though the chief couplings are given whole. In the model, parallel spins lie 62 meV per spin above this order, with the structure held.", "In the model this order is stable against every small turn, so no spiral, canting or other order lies lower. But the DFT code, with all the couplings that its k-mesh gives and none faded out, warned that the order is unstable. So it is doubtful that the order holds, though the model keeps it.", "The magnons are from linear spin-wave theory without anisotropy, and long waves travel at 59 km/s in the fastest direction. The long waves' speed in the slowest direction couldn't be settled.", "The response is on a k-mesh of 100 points, with a smearing of 0.05 eV. The DFT code warned that this smearing is too wide for a gap on that mesh, so the couplings may be far from those at 0 K.", "Moments on 4d and 5d elements, here Ir, often shrink when they're turned far, which this model leaves out.", "The remaining notes are on the crystal's structure and ground state.", "Without a U, the gap in r²SCAN of a compound with moments on an open d shell can be several times too narrow."]}, "run_times": {"this_property": ["r²SCAN single point (22 atoms, 54 k-points, spin-polarised, light settings): 10 s on 16 vCPUs (AMD EPYC).", "r²SCAN single point with exchange couplings (22 atoms, 100 k-points, spin-polarised): 2.7 min on 16 vCPUs (Intel Xeon).", "UppASD, classical Heisenberg Monte Carlo temperature scan with the model's ground state and spin waves (2 spins and 64 couplings per cell, supercells of some thousands of spins): 77 s on 2 vCPUs (AMD EPYC).", "Together these used 48 vCPU-minutes."]}}